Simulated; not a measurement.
{"formula": "Sc2Ir3Ga", "space_group": "P-3m1", "property": "relaxed structure and formation energy", "method": {"name": "r²SCAN", "program": "our DFT code", "known_error": "On alloys and other crystals with few anions or none in our tests, it missed measured formation enthalpies by 0.05 eV per atom and volumes by 1.5% on average. Its competing phases and elements may have used any of our builds. Put on one zero, their energies agreed within 0.13 meV per atom in nine of ten, but about one magnetic run in fifty ended in another state."}, "notes": ["A learned potential took the relaxation's first steps, and DFT finished it. No distortion of lower symmetry was looked for, except any that an order of spins or orbitals brings, so the crystal may be unstable against one.", "The values with spin–orbit coupling rest on a further run, with no atom moved. All the others leave it out. In our tests on six compounds, our DFT code and VASP differed by 0.01 eV per atom on average in the coupling's effect on the formation energy.", "The hull is built from a list of measured and predicted phases of these elements, in the same method. Most of those were relaxed by a learned potential and then loosely by DFT, which in a few left the potential's cell as it was.", "In our tests the cohesive energies of 22 transition metals missed by 0.4 eV per atom on average, and a compound carries its elements' errors in proportion.", "A label such as Sc1 counts that element's sites, in the structure's order.", "The formation energy is relative to hcp Sc (ferromagnetic in r²SCAN, unlike the real metal; the moments lower that metal by about 40 meV per Sc atom), fcc Ir and α-Ga.", "Our list of phases has no other structure of this formula, so none was compared."], "caution": "Some of these results are doubtful; see the notes after them.", "structure": {"cell": {"a": 4.443, "c": 10.894}, "sites": [["Sc", "1a", 0, 0, 0], ["Sc", "1b", 0, 0, 0.5], ["Sc", "2d", "1/3", "2/3", 0.1742], ["Ir", "2c", 0, 0, 0.2536], ["Ir", "2d", "1/3", "2/3", 0.419], ["Ir", "2d", "1/3", "2/3", 0.9138], ["Ga", "2d", "1/3", "2/3", 0.6643]], "relaxed_in": "r²SCAN", "before_relaxation": {"source": "a guess, made by putting other elements into another crystal's structure, and relaxing or resizing it with learned potentials", "space_group": "P-3m1", "cell": {"a": 4.45, "c": 10.905}, "sites": [["Sc", "1a", 0, 0, 0], ["Sc", "1b", 0, 0, 0.5], ["Sc", "2d", "1/3", "2/3", 0.174], ["Ir", "2c", 0, 0, 0.2546], ["Ir", "2d", "1/3", "2/3", 0.4188], ["Ir", "2d", "1/3", "2/3", 0.9125], ["Ga", "2d", "1/3", "2/3", 0.6646]]}}, "values": {"formation_energy_eV_per_atom": -0.944, "energy_above_hull_meV_per_atom": 12, "cohesive_energy_eV_per_atom": 6.32, "band_gap_eV": 0.0, "states_at_fermi_level_per_eV_per_atom": 0.04, "unenhanced_sommerfeld_coefficient_mJ_per_K2_per_mol_of_atoms": 0.09, "density_g_per_cm3": 13.13, "volume_Å3_per_atom": 15.52, "magnetic_order": "none", "formation_energy_with_spin_orbit_eV_per_atom": -0.92, "band_gap_with_spin_orbit_eV": 0.0, "states_at_fermi_level_with_spin_orbit_per_eV_per_atom": 0.04, "dimensions_of_bonding": 3, "is_polar": false, "nearest_neighbours_Å": {"Ir–Ga": 2.67, "Sc–Ir": 2.67}, "neighbours": {"Sc1": "8 Ir (6 at 2.73 and 2 at 2.76 Å) and 6 Sc at 3.19 Å", "Sc2": "8 Ir (2 at 2.68 and 6 at 2.71 Å) and 6 Ga at 3.13 Å", "Sc3": "8 Ir at 2.67 to 2.84 Å, 3 Ga at 3.11 Å and 3 Sc at 3.19 Å", "Ir1": "5 Sc (1 at 2.68, 3 at 2.71 and 1 at 2.76 Å), 3 Ga at 2.72 Å and 6 Ir (3 at 3.13 and 3 at 3.15 Å)", "Ir2": "4 Sc (1 at 2.67 and 3 at 2.71 Å), 4 Ga (1 at 2.67 and 3 at 2.72 Å) and 6 Ir (3 at 3.11 and 3 at 3.13 Å)", "Ir3": "1 Ga at 2.72 Å, 7 Sc (3 at 2.73, 3 at 2.74 and 1 at 2.84 Å) and 6 Ir (3 at 3.15 and 3 at 3.18 Å)", "Ga": "8 Ir (1 at 2.67 and 7 at 2.72 Å) and 6 Sc (3 at 3.11 and 3 at 3.13 Å)"}, "lowest_mixture_of_other_formulas": [{"formula": "ScIr2Ga", "space_group": "Fm-3m", "share_of_atoms": 0.667, "formation_energy_eV_per_atom": -0.872, "structure_is_from": "the Materials Project"}, {"formula": "ScIr", "space_group": "Pm-3m", "share_of_atoms": 0.333, "formation_energy_eV_per_atom": -1.122, "structure_is_from": "the Materials Project"}], "energy_above_that_mixture_meV_per_atom": 12}, "notes_on_the_results": {"notes": ["The states at the Fermi level are averaged over about 0.1 eV. Its bands overlap so little that this average may be what gives it most of them, so they and the Sommerfeld coefficient are only rough.", "The relaxed crystal is itself among the listed phases, one built by analogy with a form of Sc₂Rh₃Ga.", "No lower state came from starting with parallel spins.", "It has no gap, as the valence and conduction bands overlap, by at least 0.13 eV.", "With spin–orbit coupling it has no gap, as the valence and conduction bands overlap by at least 0.09 eV. Without it there is none, as they overlap by at least 0.13 eV. The two overlaps come from different k-points, so a change in them needn't all be the coupling's.", "Its bands, in r²SCAN, touch or overlap only slightly, and that functional can close a real gap."]}, "run_times": {"relaxation_and_ground_state": ["The learned potential PET-MAD, first guess at the structure, which DFT may not use (12 atoms): 10 s on 4 vCPUs (Intel Xeon).", "Our DFT code, r²SCAN single point, 5 runs (12 atoms): from 8 s (243 k-points, light settings) to 22 s (605 k-points) on 4 vCPUs (AMD EPYC), summing to 78 s.", "Our DFT code, r²SCAN relaxation (12 atoms, 243 k-points, 5 steps): 9 s on 16 vCPUs (AMD EPYC).", "Our DFT code, r²SCAN single point with band energies, 2 runs (12 atoms, 243 k-points): 13 s (bands at 449 k-points) and 14 s (bands at 139 k-points) on 16 vCPUs (AMD EPYC).", "Our DFT code, r²SCAN single point with band energies, 2 runs (12 atoms, 243 k-points): 11 s (bands at 9 k-points) and 11 s (bands at 7 k-points) on 4 vCPUs (AMD EPYC).", "Our DFT code, r²SCAN single point with density of states (12 atoms, 144 k-points, 1,152-point k-mesh for the density of states): 8 s on 16 vCPUs (AMD EPYC).", "Our DFT code, r²SCAN+SOC single point with density of states (12 atoms, 144 k-points, 1,152-point k-mesh for the density of states): 26 s on 16 vCPUs (AMD EPYC).", "Our DFT code, r²SCAN+SOC single point with band energies (12 atoms, 144 k-points, bands at 9 k-points): 12 s on 16 vCPUs (AMD EPYC).", "Together these used 29 vCPU-minutes."]}}